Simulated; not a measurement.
{"formula": "LaCuZnAl2", "space_group": "Imm2", "property": "Bader charges", "method": {"name": "r²SCAN, with Bader's analysis of the density", "program": "our DFT code", "known_error": "In our tests on over 100 crystals, our DFT code's and VASP's mean charges of an element differed by 0.01 e in the median, and by about 0.3 e at most, in perchlorates, where our DFT code's match a calculation with all the electrons."}, "notes": ["Sites are numbered by element in the order of the structure's list, and are given only where an element's atoms differ by 0.05 e or more.", "A Bader charge is not an oxidation state: in a salt it's usually smaller, and in an alloy it also counts how the atoms share the space.", "Our own script averages the atoms' charges, and gives any maximum of the density on a bond between two like atoms of a non-metal or metalloid to those atoms.", "Electrons between the atoms, as in an electride, count as an atom's unless the density has a maximum there."], "structure": {"cell": {"a": 4.283, "b": 4.319, "c": 10.522}, "sites": [["La", "2a", 0, 0, 0], ["Cu", "2a", 0, 0, 0.3745], ["Zn", "2b", 0, 0.5, 0.2518], ["Al", "2a", 0, 0, 0.6069], ["Al", "2b", 0, 0.5, 0.7562]], "relaxed_in": "r²SCAN", "starting_structure": "a calculated one from the Alexandria database"}, "values": {"mean_charges_e": {"La": 1.43, "Cu": -1.44, "Zn": -0.53, "Al": 0.27}, "charges_of_unlike_sites_e": {"Al1": 0.05, "Al2": 0.49}, "mean_basin_volumes_Å3": {"La": 22.8, "Cu": 22.0, "Zn": 19.1, "Al": 16.7}}, "ground_state": {"method": "r²SCAN", "program": "our DFT code", "energy_above_hull_meV_per_atom": 56, "magnetic_order": "none"}, "run_times": {"this_property": ["Our DFT code, r²SCAN single point with Bader charges (5 atoms, 864 k-points): 21 s on 4 vCPUs (AMD EPYC)."]}}